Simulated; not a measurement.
{"formula": "Mg14InSn", "space_group": "P4/mmm", "property": "plasma frequency and Fermi velocity", "method": {"name": "r²SCAN", "program": "The DFT code and BoltzTraP2 26.3.1", "known_error": "In our tests on 28 metals, its plasma frequencies missed the measured ones by 13% in the median and were mostly too high, most of all in the magnets Fe and FeSn, at 1.7 and 2.6 times the measured."}, "notes": ["BoltzTraP2 interpolated the bands from 7200 irreducible k-points. The sums over the Fermi surface are at 300 K, without spin–orbit coupling. The plasma frequency is Drude's, unscreened. All electrons are taken to have one mean free path λ, which isn't calculated. Correlations that make electrons heavier are left out."], "structure": {"cell": {"a": 6.31, "c": 9.035}, "sites": [["Mg", "1a", 0, 0, 0], ["Mg", "1c", 0.5, 0.5, 0], ["Mg", "2e", 0, 0.5, 0.5], ["Mg", "2f", 0, 0.5, 0], ["Mg", "8r", 0.2494, 0.2494, 0.2535], ["In", "1b", 0, 0, 0.5], ["Sn", "1d", 0.5, 0.5, 0.5]], "relaxed_in": "r²SCAN", "starting_structure": "a calculated one from the Alexandria database"}, "values": {"plasma_frequency_eV": 6.65, "rms_fermi_velocity_1e5_m_per_s": 10.0, "resistivity_times_mean_free_path_1e-16_ohm_m2": 11.6, "lowest_plasma_frequency_eV": 6.61, "highest_plasma_frequency_eV": 6.71, "resistivity_times_mean_free_path_along_best_axis_1e-16_ohm_m2": 11.5, "resistivity_times_mean_free_path_along_worst_axis_1e-16_ohm_m2": 11.7}, "ground_state": {"method": "r²SCAN", "program": "dft", "energy_above_hull_meV_per_atom": 29, "magnetic_order": "none"}, "notes_on_the_results": {"notes": ["The plasma frequency is 6.61 eV in the ab plane and 6.71 along c, with a root mean square of 6.65. On their own k-mesh, these sums have 0.38 states per eV and atom at the Fermi level.", "The resistivity times λ is 11.7 × 10⁻¹⁶ Ω m² in the ab plane and 11.5 along c, with a harmonic mean of 11.6."]}, "run_times": {"this_property": ["r²SCAN single point with band energies, 17 runs (16 atoms, 150 k-points): from 9 s (bands at 32 k-points) to 75 s (bands at 1,800 k-points) on 16 vCPUs (AMD EPYC), summing to 10 min.", "BoltzTraP2, band interpolation and Boltzmann transport, 6 runs (16 atoms, 10 bands): from 9 s (32 irreducible k-points) to 71 s (2,662 irreducible k-points) on 4 vCPUs (AMD EPYC), summing to 2.3 min.", "BoltzTraP2, band interpolation and Boltzmann transport (16 atoms, 10 bands, 7,200 irreducible k-points): 3.8 min on 32 vCPUs (Intel Xeon).", "Together these used 5.0 vCPU-hours."]}}